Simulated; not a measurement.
{"formula": "VNi4Pd", "space_group": "F-43m", "property": "magnetic ground state among collinear orders", "method": {"name": "r²SCAN", "program": "dft", "known_error": "On metals of V to Ni other than oxides and halides in our tests, it told rightly whether a magnet has a net moment or is an antiferromagnet in 82 of 96, made strong magnets' net moments 14% too large on average, and gave moments to 13 of 22 that have no magnetic order. Its competing phases and elements may have used any of our builds. Put on one zero, their energies agreed within 0.13 meV per atom in nine of ten, but about one magnetic run in fifty ended in another state."}, "notes": ["The moments are spins alone, and a site's is that within a sphere whose radius is about 0.4 of its atom's shortest bond.", "Moments that are too large can reverse the polarisation's sign, as they do in iron.", "In our tests r²SCAN made most magnetic metals' net moments too large, a few by over half. A weak moment can be several times too large, and even a large one may not be real."], "caution": "Some of these results are doubtful; see the notes after them.", "structure": {"cell": {"a": 6.537}, "sites": [["V", "4a", 0, 0, 0], ["Ni", "16e", 0.6251, 0.6251, 0.6251], ["Pd", "4c", 0.25, 0.25, 0.25]], "relaxed_in": "r²SCAN", "starting_structure": "a calculated one from the Alexandria database"}, "values": {"magnetic_order": "ferrimagnetic", "kind_of_order_is_decided_in_this_method": false, "net_moment_μB_per_formula_unit": 0.86, "magnetisation_T": 0.14, "site_moments_μB": {"V": -0.56, "Ni": 0.39, "Pd": 0.04}, "spin_polarisation_at_fermi_level_percent": -15, "list_of_orders": [{"order": "the ground state's order (spins opposed in all of the Ni–V pairs at 2.71 Å and none of the V–V pairs at 4.62 Å)", "energy_meV_per_magnetic_atom": 0}, {"order": "spins opposed in 2/3 of the Ni–V pairs at 2.71 Å and half of the V–V pairs at 4.62 Å (0.9 μB on V and 0.3 μB on only 3/4 of the Ni)", "energy_meV_per_magnetic_atom": 4.0}, {"order": "spins opposed in 2/3 of the V–V pairs at 4.62 Å (0.9 μB on V and 0.1 μB on Ni)", "energy_meV_per_magnetic_atom": 4.1}]}, "ground_state": {"method": "r²SCAN", "program": "dft", "energy_above_hull_meV_per_atom": 75}, "notes_on_the_results": {"notes": ["By their coarse meshes of k-points, the list's energies can be several meV off.", "The polarisation is averaged over about 0.1 eV, and is negative since it favours the minority spin.", "The magnetic order is undecided, since the lowest states are too close to rank with confidence. One of them has opposed spins and no net moment, and the values are for another. Spins are parallel out to 2.31 Å, and opposed in all of the Ni–V pairs at 2.71 Å. DFT often gives a metal weak moments that the real one lacks, so this one's may not be real.", "This is the lowest state found from 11 collinear starts. The list's distances and energies, per V or Ni atom, are from rougher runs with fewer k-points, on the structure relaxed from parallel spins. Some spins of a parallel start turned over by themselves, so there is no relaxed parallel state to compare with. The list leaves out the state without moments, which lies at +6.6."]}}